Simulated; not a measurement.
{"formula": "Nd4Bi3", "space_group": "I-43d", "property": "phonon-limited electrical resistivity", "method": {"name": "An attempt at harmonic phonons and their coupling to the electrons by linear response in r²SCAN, without spin–orbit coupling, and then at the Boltzmann equation, whose result our own script scales to the converged plasma energy", "program": "our DFT code", "known_error": "In our tests it gave 0.35 to 1.6 times the measured resistivities of 37 compounds, and typically 0.85 times, but no crystal in those tests has 4f moments."}, "notes": ["The 4f moments of Nd, which would scatter the carriers too, are left out. Spin–orbit coupling is left out, which may matter with Bi.", "The second relaxation and the linear response have no dispersion forces.", "The remaining notes are on the crystal's structure and ground state.", "Nd is calculated as trivalent, with its 4f electrons held in the core, so their moment and levels are left out. Its PAW file is pslibrary's, regenerated with an added f projector that was set by agreement with VASP.", "The ground state's values with spin–orbit coupling are our DFT code's without it, plus the changes that VASP finds in r²SCAN, since our DFT code can't add it with our PAW files that hold 4f electrons in the core."], "caution": "Some of these results are doubtful; see the notes after them.", "values": {"resistivity_300K_microohm_cm": null}, "structure": {"cell": {"a": 9.638}, "sites": [["Nd", "16c", 0.0712, 0.0712, 0.0712], ["Bi", "12a", 0.375, 0, 0.25]], "relaxed_in": "r²SCAN+rVV10", "starting_structure": "a calculated one from the Materials Project"}, "ground_state": {"method": "r²SCAN+rVV10", "program": "our DFT code", "energy_above_hull_meV_per_atom": 26, "magnetic_order_without_4f_moments": "ferromagnetic"}, "notes_on_the_results": {"notes": ["No value is given. The ground state has moments, which a run in PBEsol didn't keep, and this calculation is of the crystal without them.", "The run's numbers follow all the same. They may be far off.", "Our DFT code relaxed the crystal again in r²SCAN, where its volume is 0.9% larger. Linear response gave its harmonic phonons and their coupling to the electrons, on a mesh that stands for a supercell 17 Å wide. The electrons' smearing of 0.4 eV, with which the phonons were calculated, can hide a weak charge-density wave. For the sums over the Fermi surface, the phonons and their coupling were interpolated onto a much denser mesh.", "By the Boltzmann equation, phonons give a perfect crystal 191 μΩ cm at 300 K.", "Carriers, in r²SCAN: a plasma energy of 2.17 eV, 1.21 states per eV per atom at the Fermi level, and a root mean square speed of 0.22 × 10⁶ m/s. The density of states is averaged over much less than 0.1 eV, and a mean over that range differs from it.", "Scattering: λ = 0.77, and λ_tr = 0.79 with each collision counted by how much it turns the current. Half of λ_tr comes from phonons under 7.8 meV. The lifetime, by Drude's formula, is 5.42 fs.", "In μΩ cm, the resistivity is 1207 λ_tr over the square of the plasma energy in eV, times 0.99 for how fully 300 K excites the phonons, and times 0.96 for the rest: the current favours the states that scatter least, and the bands change within kT of the Fermi level. With only the temperature and the phonons' excitation changed, as in Ziman's formula, it rises by 0.341% per K at 300 K, and falls to 42.3 μΩ cm at 77 K, where that formula errs high. Half of the resistivity at 77 K comes from phonons under 7.3 meV.", "The mean free path, weighted by the current, is 1.48 nm. That is so short that a real crystal's resistivity would begin to saturate, below this value. A square wire 8 nm wide along an edge of the cubic cell would have 218 μΩ cm, if its walls scatter every electron diffusely. Wires in other directions may differ: in our two tests on cubic metals, they gave up to 7% more in NiAl, and about twice as much in ReO₃.", "By Drude's formula, the resistivity is scaled from the plasma energy on the Fermi surface's mesh to the converged one. The mean free path isn't scaled, and its change with the mesh isn't given. With an eighth of the points on the mesh for the Fermi surface, the resistivity comes out 3% lower, and the wire's differs by 2%. The full mesh's density of states is within 3% of the converged one. The phonons' own mesh wasn't refined.", "The remaining notes are on the crystal's structure and ground state.", "DFT often gives a metal weak moments, outside its 4f shells, that the real one lacks, so this one's may not be real. In the real crystal, ordered 4f spins can induce such weak moments, and set their order."]}, "run_times": {"this_property": ["Our DFT code, r²SCAN single point, 2 runs (14 atoms): 14 s (3×3×3 k-mesh) and 35 s (6×6×6 k-mesh) on 4 vCPUs (Intel Xeon).", "Our DFT code, r²SCAN relaxation (14 atoms, 5×5×5 k-mesh, 4 steps): 10 s on 16 vCPUs (AMD EPYC).", "Our DFT code, r²SCAN DFPT electron–phonon coupling with its ground state, Boltzmann resistivity and Eliashberg equations (14 atoms, 4×4×4 k-mesh, 2×2×2 q-mesh, 10×10×10 fine k- and q-mesh): 20 min on 60 vCPUs (Intel Xeon).", "Together these used 20 vCPU-hours."]}}